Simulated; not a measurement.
{"material": "Cmcm YSi(001) on Pbam Ru₅Si₃(110)", "family": "joints between two conductors", "design": {"substrate": "Ru5Si3", "film": "YSi", "fit": 1}, "method": "One abrupt interface between two stoichiometric slabs in vacuum, at 0 K, with the film strained to the substrate. Indices are on the axes of each space group's standard setting. Each crystal was relaxed beforehand in r²SCAN+rVV10 in VASP. The learned potential PET-MAD ranked its faces and endings, and with D3 chose the arrangement, and but for magnetic metals and some other magnets set the film's thinning and inner displacements and each slab's far face, which DFT holds as they are. r²SCAN+rVV10 in our DFT code (PAW, 480 eV, dipole correction) relaxed up to 6 Å on each side of the interface, and the same atoms of each slab alone, for up to three pairs of endings. The values are those of the pair with the highest work of separation less the cost of its two cuts, which is the potential's less what the bare slabs gain in DFT.", "check_against_measurements": {"summary": "The works were compared with published values for 30 pairs. The 6 pairs of solid elements, whose values rest on estimated surface energies, were 0.27 J/m² off (root mean square), but the 24 of a metal on a carbide, nitride or boride, mostly measured as liquid drops and then raised by 28% (the median by which the solid metals' calculated surface energies exceed their liquids' measured surface tensions), were 1.3 J/m² too high on average, and their differences hardly beat predicting none (1.15 against 1.26 J/m²). The work functions of 41 faces, nearly all of elements, were 0.31 eV off, and 0.11 eV too low on average. Works between other compounds, and the distance, are unchecked. About a fifth of the library was added after this comparison: most of its magnets, ordered alloys and semimetals, every crystal of over 24 atoms, and those with Pr, Nd or a noble gas.", "properties": {"work of separation": {"bar": "missed, with an error in a change of 1.18 J/m², against a bar of 0.45 and 1.44 for predicting no change", "least_change_taken_as_resolved": "1.45 J/m²"}, "contact potential": {"bar": "missed, with an error in a change of 0.41 eV, against a bar of 0.30 and 0.82 for predicting no change", "least_change_taken_as_resolved": "0.45 eV"}}}, "warnings": ["Nothing tests how far the two crystals would react in time, or whether this interface could be grown. Other faces, endings or oxygen contents can give very different values."], "caution": "Some of these results are doubtful; see the notes after them.", "substrate": {"formula": "Ru5Si3", "space_group": "Pbam", "lattice_lengths_A": [5.232, 9.775, 4.016], "face": "(110)", "cells_in_the_ending": 1, "outer_planes_before_relaxing": "Ru₂, RuSi₂ at 0.4 Å, Ru at 0.6 Å, RuSi at 1.5 Å", "on_the_relaxed_bare_face": "each element's outermost atom lies at a depth of 0.0 Å for Ru and 0.2 Å for Si", "bare_work_function_eV": 4.75}, "film": {"formula": "YSi", "space_group": "Cmcm", "lattice_lengths_A": [4.276, 10.526, 3.837], "face": "(001)", "cells_in_the_ending": 1, "outer_planes_before_relaxing": "YSi, YSi at 1.9 Å", "on_the_relaxed_bare_face": "each element's outermost atom lies at a depth of 0.0 Å for Si and 0.0 Å for Y", "note": "The lattice lengths are the unstrained crystal's, and the bare levels the strained film's.", "bare_work_function_eV": 3.09}, "fit": "4 cells of YSi(001) on 2 of Ru₅Si₃(110), with [3-10] along [001], in 89.1 Å² and 144 atoms; the film is strained by +4.0% and −4.8% in the plane and +1.4% along its normal", "values": {"work_of_separation_J_per_m2": 3.51, "shortest_distance_across_A": 2.33, "contact_potential_eV": -1.66}, "standard_errors": {"work_of_separation_J_per_m2": 0.04, "contact_potential_eV": 0.02, "shortest_distance_across_A": 0.01}, "definitions": {"work_of_separation_J_per_m2": "The energy to part the interface into two relaxed slabs, with the film still strained.", "shortest_distance_across_A": "The shortest distance between an atom of the substrate and one of the film.", "contact_potential_eV": "The film's work function less the substrate's, on the bare faces that join.", "standard_errors": "Rough allowances for tied endings, a field in a slab, charge in r²SCAN's bands or a semimetal's gap on the k-mesh. They aren't statistical, and leave out the method's own error."}, "search": ["the learned potential PET-MAD, with D3's dispersion, relaxed 48 placings of 3 pairs of endings, and has a work of separation of 3.58 J/m² for this one", "Ru₅Si₃ ends, before relaxing and in one cell of its face, in Ru₂, RuSi₂ at 0.4 Å, Ru at 0.6 Å, RuSi at 1.5 Å", "YSi ends, before relaxing and in one cell of its face, in YSi, YSi at 1.9 Å"], "other_endings": ["in the same DFT with Ru₅Si₃ ending in Ru, Ru₂Si₂ at 0.5 Å, Ru at 1.1 Å, RuSi at 1.7 Å, which ranks 0.17 J/m² behind: contact potential −1.62 eV and work of separation 3.43 J/m², with a bare work function of 4.71 eV for Ru₅Si₃ and Si–Ru nearest across (its joined cell's furthest atom, of Si, moved 1.02 Å; less sure, for the start of a reaction or of mixing)", "in the same DFT with Ru₅Si₃ ending in RuSi, Ru at 0.7 Å, Ru₂Si₂ at 1.2 Å, Ru at 1.8 Å, which ranks 0.36 J/m² behind: contact potential −1.74 eV and work of separation 3.11 J/m², with a bare work function of 4.83 eV for Ru₅Si₃ and Si–Si nearest across (its joined cell's furthest atom, of Ru, moved 0.81 Å)", "another pair of endings ties with the first, in this ranking or in the potential's alone, so its values could have come first"], "bonding": "shortest distance across 2.33 Å (Si–Si, the film's atom first); contacts within 1.17 times their covalent radii and 0.7 Å of both atoms' shortest: Si–Si 2.2 per nm² at 2.33–2.59 Å, Si–Ru 10.1 per nm² at 2.35–2.57 Å, Y–Ru 12.4 per nm² at 2.66–3.26 Å, Y–Si 5.6 per nm² at 2.70–3.28 Å", "structure": {"cell_A": [[-8.032, 0.0, 0.0], [-4.016, -11.087, 0.0], [0.0, 0.0, 38.4]], "symbols": "Si Ru Ru Si Ru Ru Si Ru Ru Si Ru Ru Si Si Ru Ru Si Ru Ru Si Ru Ru Si Ru Ru Si Ru Ru Si Si Ru Ru Si Ru Ru Si Ru Ru Si Ru Ru Si Ru Ru Si Si Ru Ru Si Ru Ru Si Ru Ru Si Ru Ru Si Ru Ru Si Si Ru Ru Si Ru Ru Si Ru Ru Si Ru Ru Si Ru Ru Si Si Ru Ru Si Ru Ru Si Ru Ru Si Ru Ru Si Ru Ru Si Si Ru Ru Y Si Y Si Y Si Y Si Y Si Y Si Y Si Y Si Y Si Y Si Y Si Y Si Y Si Y Si Y Si Y Si Y Si Y Si Y Si Y Si Y Si Y Si Y Si Y Si", "substrate_atoms": 96, "positions_from_the_learned_potential_A": [[-6.03, -10.15, 7.09], [-6.03, -7.7, 7.32], [-8.03, -0.85, 7.53], [-6.02, -5.25, 8.25], [-8.03, -3.72, 8.2], [-8.04, -9.32, 8.25], [-6.02, -2.2, 8.1], [-8.03, -6.6, 8.58], [-2.01, -0.03, 9.22], [-6.02, -8.49, 9.48], [-8.03, -1.73, 10.06], [-6.02, -3.53, 10.15], [-8.03, -10.48, 10.46], [-8.03, -4.93, 10.38], [-6.02, -6.23, 10.66], [-8.03, -8.11, 10.73], [-6.02, -1.45, 11.49], [-6.02, -9.92, 11.69], [-8.03, -3.35, 12.16], [-6.02, -7.65, 12.66], [-8.03, -6.15, 12.69], [-8.03, -0.61, 12.69], [-6.02, -4.65, 12.72], [-8.03, -8.95, 13.23], [-6.02, -2.37, 13.73], [-6.02, -10.84, 13.92], [-8.03, -4.19, 14.68], [-6.02, -6.03, 14.74], [-8.02, -1.85, 14.97], [-8.03, -7.36, 15.01], [-6.03, -8.73, 15.18], [-8.01, -10.59, 15.33], [-6.02, -3.98, 16.1], [-6.01, -1.19, 16.21], [-8.03, -5.76, 16.84], [-6.02, -10.12, 17.16], [-7.98, -8.6, 17.26], [-8.03, -3.06, 17.23], [-6.04, -6.95, 17.49], [-8.09, -0.44, 17.79], [-5.91, -4.51, 18.58], [-5.91, -2.04, 18.35], [-8.15, -6.75, 19.28], [-6.05, -8.51, 19.39], [-8.09, -4.45, 19.33], [-8.09, -9.69, 19.49], [-10.05, -11.08, 19.66], [-7.65, -2.28, 19.92], [-10.04, -10.15, 7.09], [-10.04, -7.7, 7.32], [-4.01, -0.85, 7.53], [-2.01, -5.25, 8.25], [-4.01, -3.72, 8.2], [-4.02, -9.32, 8.25], [-2.01, -2.2, 8.1], [-4.01, -6.6, 8.58], [-6.03, -0.03, 9.22], [-10.04, -8.49, 9.48], [-4.02, -1.73, 10.06], [-2.01, -3.53, 10.15], [-4.02, -10.48, 10.46], [-4.02, -4.93, 10.38], [-10.04, -6.23, 10.66], [-4.02, -8.11, 10.73], [-2.01, -1.45, 11.49], [-10.04, -9.92, 11.69], [-4.02, -3.35, 12.16], [-10.04, -7.65, 12.66], [-4.02, -6.15, 12.69], [-4.02, -0.61, 12.69], [-2.01, -4.65, 12.72], [-4.02, -8.95, 13.23], [-2.01, -2.37, 13.73], [-10.04, -10.84, 13.92], [-4.02, -4.19, 14.68], [-10.04, -6.03, 14.74], [-4.02, -1.83, 14.94], [-4.02, -7.35, 14.98], [-10.04, -8.74, 15.25], [-4.04, -10.6, 15.3], [-1.99, -3.98, 16.1], [-2.0, -1.32, 16.23], [-4.06, -5.77, 16.79], [-10.01, -10.08, 17.24], [-4.09, -8.6, 17.21], [-4.0, -3.02, 17.09], [-10.07, -7.02, 17.19], [-3.9, -0.34, 17.88], [-2.19, -4.62, 18.55], [-1.86, -2.03, 18.59], [-4.1, -6.76, 19.29], [-10.11, -8.4, 19.17], [-3.99, -4.68, 20.11], [-4.08, -9.82, 19.27], [-1.8, -0.16, 20.28], [-3.97, -2.38, 19.7], [-8.66, -8.18, 31.31], [-10.8, -10.78, 31.31], [-3.67, -8.68, 29.4], [-9.72, -6.31, 29.37], [-8.71, -8.26, 27.43], [-10.71, -10.66, 27.41], [-3.66, -8.66, 25.47], [-9.69, -6.28, 25.43], [-8.73, -8.16, 23.36], [-10.73, -10.68, 23.58], [-3.74, -8.71, 21.68], [-10.11, -6.4, 20.64], [-6.65, -2.64, 31.31], [-8.79, -5.24, 31.31], [-1.66, -3.14, 29.4], [-7.71, -0.76, 29.37], [-6.71, -2.72, 27.43], [-8.7, -5.11, 27.41], [-1.63, -3.16, 25.52], [-7.72, -0.75, 25.52], [-6.81, -2.71, 23.58], [-8.65, -5.07, 23.55], [-1.76, -3.1, 21.52], [-7.71, -0.56, 21.5], [-5.64, -10.95, 31.31], [-3.77, -2.47, 31.31], [-4.67, -0.37, 29.4], [-6.71, -9.08, 29.37], [-5.7, -11.04, 27.43], [-3.68, -2.34, 27.41], [-4.69, -0.36, 25.51], [-6.75, -9.07, 25.46], [-5.7, -11.08, 23.59], [-3.65, -2.41, 23.71], [-4.52, -0.43, 21.8], [-6.67, -9.21, 21.58], [-3.64, -5.41, 31.31], [-5.78, -8.01, 31.31], [-6.68, -5.91, 29.4], [-4.7, -3.54, 29.37], [-3.69, -5.49, 27.43], [-5.69, -7.89, 27.41], [-6.68, -5.91, 25.47], [-4.71, -3.59, 25.5], [-3.61, -5.53, 23.38], [-5.71, -7.9, 23.56], [-6.47, -6.02, 21.32], [-4.81, -3.32, 21.8]], "relaxed_positions_A": [[-6.03, -10.15, 7.09], [-6.03, -7.7, 7.32], [-8.03, -0.85, 7.53], [-6.02, -5.25, 8.25], [-8.03, -3.72, 8.2], [-8.04, -9.32, 8.25], [-6.02, -2.2, 8.1], [-8.03, -6.6, 8.58], [-2.01, -0.03, 9.22], [-6.02, -8.49, 9.48], [-8.03, -1.73, 10.06], [-6.02, -3.53, 10.15], [-8.03, -10.48, 10.46], [-8.03, -4.93, 10.38], [-6.02, -6.23, 10.66], [-8.03, -8.11, 10.73], [-6.02, -1.45, 11.49], [-6.02, -9.92, 11.69], [-8.03, -3.35, 12.16], [-6.02, -7.65, 12.66], [-8.03, -6.15, 12.69], [-8.03, -0.61, 12.69], [-6.02, -4.65, 12.72], [-8.03, -8.95, 13.23], [-6.02, -2.37, 13.73], [-6.02, -10.84, 13.92], [-8.03, -4.19, 14.68], [-6.02, -6.03, 14.74], [-8.01, -1.84, 14.97], [-8.03, -7.36, 15.03], [-6.02, -8.72, 15.16], [-8.03, -10.57, 15.33], [-6.01, -4.02, 16.15], [-6.02, -1.22, 16.24], [-8.05, -5.78, 16.9], [-6.03, -10.13, 17.05], [-7.95, -8.63, 17.29], [-7.99, -3.05, 17.18], [-6.02, -6.94, 17.54], [-8.12, -0.43, 17.79], [-5.88, -4.52, 18.63], [-5.97, -2.07, 18.4], [-8.24, -6.81, 19.33], [-6.05, -8.43, 19.51], [-8.01, -4.55, 19.4], [-8.02, -9.77, 19.52], [-10.14, -11.17, 19.75], [-7.92, -2.29, 19.82], [-10.04, -10.15, 7.09], [-10.04, -7.7, 7.32], [-4.01, -0.85, 7.53], [-2.01, -5.25, 8.25], [-4.01, -3.72, 8.2], [-4.02, -9.32, 8.25], [-2.01, -2.2, 8.1], [-4.01, -6.6, 8.58], [-6.03, -0.03, 9.22], [-10.04, -8.49, 9.48], [-4.02, -1.73, 10.06], [-2.01, -3.53, 10.15], [-4.02, -10.48, 10.46], [-4.02, -4.93, 10.38], [-10.04, -6.23, 10.66], [-4.02, -8.11, 10.73], [-2.01, -1.45, 11.49], [-10.04, -9.92, 11.69], [-4.02, -3.35, 12.16], [-10.04, -7.65, 12.66], [-4.02, -6.15, 12.69], [-4.02, -0.61, 12.69], [-2.01, -4.65, 12.72], [-4.02, -8.95, 13.23], [-2.01, -2.37, 13.73], [-10.04, -10.84, 13.92], [-4.02, -4.19, 14.68], [-10.04, -6.03, 14.74], [-4.04, -1.83, 14.95], [-4.02, -7.34, 15.01], [-10.04, -8.71, 15.27], [-4.01, -10.58, 15.31], [-1.99, -4.01, 16.14], [-2.0, -1.31, 16.19], [-4.01, -5.77, 16.88], [-10.01, -10.11, 17.18], [-4.12, -8.58, 17.26], [-3.99, -3.02, 17.12], [-10.06, -7.07, 17.24], [-3.91, -0.37, 17.9], [-2.12, -4.41, 18.67], [-2.0, -1.95, 18.55], [-3.94, -6.78, 19.42], [-10.11, -8.58, 19.18], [-3.97, -4.68, 20.15], [-4.18, -9.84, 19.31], [-1.93, -0.13, 20.34], [-4.05, -2.38, 19.77], [-8.68, -8.22, 31.45], [-10.82, -10.82, 31.45], [-3.69, -8.72, 29.54], [-9.74, -6.34, 29.51], [-8.74, -8.3, 27.57], [-10.73, -10.69, 27.55], [-3.7, -8.73, 25.6], [-9.75, -6.34, 25.56], [-8.78, -8.19, 23.49], [-10.81, -10.79, 23.68], [-3.79, -8.83, 21.78], [-10.03, -6.75, 20.85], [-6.67, -2.67, 31.45], [-8.82, -5.27, 31.45], [-1.68, -3.17, 29.54], [-7.74, -0.8, 29.51], [-6.73, -2.76, 27.57], [-8.72, -5.15, 27.55], [-1.68, -3.22, 25.64], [-7.77, -0.84, 25.65], [-6.84, -2.78, 23.66], [-8.72, -5.12, 23.61], [-1.82, -3.07, 21.63], [-7.8, -0.68, 21.53], [-5.66, -10.99, 31.45], [-3.8, -2.5, 31.45], [-4.69, -0.4, 29.54], [-6.73, -9.11, 29.51], [-5.72, -11.07, 27.57], [-3.7, -2.38, 27.55], [-4.74, -0.42, 25.63], [-6.8, -9.14, 25.59], [-5.74, -11.12, 23.7], [-3.7, -2.44, 23.81], [-4.58, -0.44, 21.89], [-6.74, -9.18, 21.69], [-3.66, -5.44, 31.45], [-5.8, -8.05, 31.45], [-6.7, -5.94, 29.54], [-4.72, -3.57, 29.51], [-3.72, -5.53, 27.57], [-5.71, -7.92, 27.55], [-6.73, -5.96, 25.56], [-4.76, -3.65, 25.61], [-3.65, -5.58, 23.48], [-5.74, -7.98, 23.67], [-6.48, -6.1, 21.41], [-4.79, -3.37, 21.9]], "largest_force_eV_per_A": 0.051}, "notes_on_the_results": {"warnings": ["The crystals have begun to react or mix, and the values include that. These atoms have lost at least half of their shortest bonds to their own crystal, and are bonded to the other: 1 Si of YSi (from Si to Ru)."]}, "run_times": ["structure search with the learned potential PET-MAD and D3 (144 atoms): 418 s on 16 vCPUs (AMD EPYC).", "r²SCAN+rVV10 relaxation of a slab in our DFT code, 7 runs (48 to 144 atoms): 49 to 345 s each on 16 vCPUs (AMD EPYC, Intel Xeon).", "r²SCAN+rVV10 single point of a slab in our DFT code, 7 runs (48 to 144 atoms): 35 to 252 s each on 16 vCPUs (AMD EPYC)."]}